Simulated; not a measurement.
{"formula": "AlCr2VO6", "space_group": "R3", "property": "a calculation that gave no result", "of": {"calculation": "magnetocrystalline anisotropy", "settings": {"functional": "r2SCAN", "self-consistent": false}}, "method": {"name": "magnetocrystalline anisotropy, for the crystal as relaxed in r²SCAN+U (U = 1 eV on Cr and 1 eV on V)", "program": "dft"}, "notes": ["The remaining notes are on the crystal's structure and ground state.", "In our tests on oxides, the gap in r²SCAN with a U missed measured ones by 0.5 eV on average, and was about as often too wide as too narrow.", "r²SCAN+U can choose the wrong magnetic order, or give one to a crystal that really has none."], "caution": "The crystal's structure or ground state is in some doubt; see the notes after the results.", "structure": {"cell": {"a": 4.936, "c": 13.55}, "sites": [["Al", "3a", 0, 0, 0], ["Cr", "3a", 0, 0, 0.1987], ["Cr", "3a", 0, 0, 0.6984], ["V", "3a", 0, 0, 0.4999], ["O", "9b", -0.0002, 0.7016, 0.0981], ["O", "9b", 0.0133, 0.3603, 0.2693]], "relaxed_in": "r²SCAN+U (U = 1 eV on Cr and 1 eV on V)", "starting_structure": "a calculated one from the Alexandria database"}, "ground_state": {"method": "r²SCAN+U", "program": "dft", "energy_above_hull_meV_per_atom": 17, "magnetic_order": "ferrimagnetic", "kind_of_order_is_decided_in_this_method": false}, "notes_on_the_results": {"notes": ["The anisotropy is not settled, since the spins' response to spin–orbit coupling comes out unstable. An unstable response may be the method's fault, or the calculated collinear order may be no minimum.", "The remaining notes are on the crystal's structure and ground state.", "The magnetic order is undecided, since the lowest states are too close to rank with confidence.", "The gap depends on the order: in r²SCAN+U and on the same k-points, another state, with opposed spins and no net moment, has a gap that is 0.08 eV narrower."]}, "run_times": {"this_calculation": ["r²SCAN single point with force-theorem magnetic anisotropy, stopped by an error, 3 runs (10 atoms, 100 k-points, spin-polarised): 14 to 26 s each on 16 vCPUs (AMD EPYC), summing to 54 s."]}}